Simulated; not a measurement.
{"formula": "Ni0.938Ge0.062O", "space_group": "Fm-3m", "property": "random alloy", "of": {"alloy": "Ni1-xGexO", "x": 0.062}, "method": {"name": "r²SCAN+U (U = 2.4 eV on Ni) on a special quasirandom cell of 64 atoms, at 0 K and without the entropy of mixing; the gap is HSE06's without spin–orbit coupling, from that cell's highest filled level to its lowest empty one", "program": "The DFT code, and icet 4.0 for the arrangement", "known_error": "In our tests on 44 magnetic insulators of 3d metals, HSE06 missed the measured gap, mostly an edge of absorption, by 0.7 eV on average, and was usually too wide."}, "notes": ["The gap is that of one small arrangement, whose outermost levels may lie on a few atoms, so it can differ in a larger cell.", "In our tests two codes' mixing energies differed by up to 1.3 meV per atom, which here would be 0.04 eV in the interaction parameter.", "The cell's spins were started in the antiferromagnetic order that was found for NiO. No other start was tried, so a lower state may exist, and a real alloy's spins may be disordered. The mixing energy is taken from each end member's own lowest state, which for GeO has no moments.", "r²SCAN+U can choose the wrong magnetic order for an end member, or give one to a crystal that really has none.", "The cell holds only 2 Ge atoms, so it is a rough stand-in for a random alloy.", "The distances are means over each shared site's 6 nearest atoms.", "The formation energy is relative to Ni's fitted energy, diamond Ge and O₂'s fitted energy."], "caution": "Some of these results are doubtful; see the notes after them.", "structure": {"cell": {"a": 4.22}, "sites": [[{"Ni": 0.938, "Ge": 0.062}, "4a", 0, 0, 0], ["O", "4b", 0.5, 0.5, 0.5]], "relaxed_in": "r²SCAN+U", "starting_structure": "one between the relaxed NiO and GeO, both begun in the structure of NiO, which is a measured one from the Crystallography Open Database"}, "values": {"band_gap_eV": 2.25, "mixing_energy_meV_per_atom": 21.4, "interaction_parameter_eV_per_shared_site": 0.731, "formation_energy_eV_per_atom": -1.169, "net_spin_moment_μB_per_atom": null, "mean_sizes_of_spin_moments_in_atomic_spheres_μB": {"Ni": 1.65}, "density_g_per_cm3": 6.68, "volume_Å3_per_atom": 9.4, "volume_above_vegards_law_percent": 0.3, "mean_nearest_neighbour_distances_Å": {"Ni–O": 2.1, "Ge–O": 2.24}}, "ground_state": {"method": "r²SCAN+U", "program": "dft", "energy_above_hull_meV_per_atom": 103}, "notes_on_the_results": {"notes": ["By a learned potential, GeO would distort in this structure and gain 446 meV per atom. Its energy and volume leave that out, while the alloy's cell was free to distort, so the mixing energy may be too low, and the departure from Vegard's law may be the distortion's.", "Among measured and predicted phases the hull is of NiO (Fm-3m), Ni2GeO4 (Fd-3m) and Ni, and lies 82 meV per atom below the end members in this structure, from which the mixing energy is taken.", "The cell's net moment of 0.06 μB per atom doesn't count as a value, since it depends on how this one arrangement shares the atoms between the two directions of spin.", "The structure is the supercell's average, in NiO's symmetry, and the atoms lie up to 0.31 Å from its sites. A learned potential took the relaxation's first steps, and DFT finished it.", "The lowest calculated mixture of competing phases rests on the fitted energy of Ni, with which that metal's compounds are usually off by 0.1 eV for each of its atoms, and seldom by over 0.3. Alloys and other metal-rich compounds of Ni are left out in r²SCAN+U, and one of them might lower the mixture."]}, "run_times": {"this_property": ["r²SCAN+U single point, 10 runs: from 2 s (2 atoms, 8×8×8 k-mesh, light settings) to 7 s (4 atoms, 1,323 k-points, spin-polarised) on 4 vCPUs (Intel Xeon), summing to 35 s.", "r²SCAN+U relaxation, 2 runs (spin-polarised, 5 steps): 7 s (4 atoms, 256 k-points) and 10 s (2 atoms, 8×8×8 k-mesh) on 4 vCPUs (Intel Xeon).", "r²SCAN+U single point with band energies, 2 runs (4 atoms, 1,323 k-points, spin-polarised): 10 s (bands at 35 k-points) and 11 s (bands at 156 k-points) on 4 vCPUs (Intel Xeon).", "The learned potential PET-MAD, first guess at the structure, which DFT may not use (2 atoms): 16 s on 4 vCPUs (AMD EPYC).", "r²SCAN single point, 4 runs (2 atoms): from 4 s (9×9×9 k-mesh, spin-polarised, light settings) to 5 s (8×8×8 k-mesh, spin-polarised) on 4 vCPUs (Intel Xeon), summing to 18 s.", "r²SCAN relaxation, 5 runs (2 atoms): from 5 s (9×9×9 k-mesh, 6 steps) to 11 s (8×8×8 k-mesh, 7 steps) on 4 vCPUs (Intel Xeon), summing to 31 s.", "r²SCAN single point with band energies, 4 runs (2 atoms, 11×11×11 k-mesh): from 4 s (bands at 20 k-points) to 9 s (bands at 758 k-points) on 4 vCPUs (Intel Xeon), summing to 25 s.", "The learned potential PET-OMat, relaxations of the shaken end members, with the choice of their supercell (64 atoms): 1.9 min on 4 vCPUs (AMD EPYC).", "icet and the learned potential PET-OMat, search for a special quasirandom structure, and its relaxation to start DFT from (64 atoms): 22 s on 4 vCPUs (AMD EPYC).", "r²SCAN+U relaxation, unconverged (64 atoms, 100 k-points, spin-polarised, 6 steps): 23 min on 16 vCPUs (Intel Xeon).", "r²SCAN+U relaxation (64 atoms, 100 k-points, spin-polarised, 5 steps): 13 min on 16 vCPUs (Intel Xeon).", "r²SCAN+U single point (64 atoms, 180 k-points, spin-polarised): 13 min on 16 vCPUs (Intel Xeon).", "r²SCAN+U single point with band energies, 2 runs (64 atoms, 180 k-points, spin-polarised): 8.0 min (bands at 14 k-points) and 25 min (bands at 98 k-points) on 16 vCPUs (Intel Xeon).", "HSE06 single point (64 atoms, 8 k-points, spin-polarised): 3.7 min on 32 vCPUs (Intel Xeon).", "Together these used 24 vCPU-hours.", "Its runs, timed or not, include those on its pure end members."]}}